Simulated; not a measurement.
{"formula": "AgCuF3", "space_group": "P-1", "property": "band gap", "method": {"name": "HSE06, without phonons or spin–orbit coupling", "program": "dft", "known_error": "In our tests on 44 magnetic insulators of 3d metals, HSE06 missed the measured gap, mostly an edge of absorption, by 0.7 eV on average, and was usually too wide."}, "notes": ["Whether the gap is direct is judged in the zone of the magnetic cell, which is twice as large as the crystal's primitive cell and folds its bands.", "Excitations within a partly filled d shell can absorb light far below this gap.", "The remaining notes are on the crystal's structure and ground state.", "r²SCAN can choose the wrong magnetic order, or give one to a crystal that really has none."], "structure": {"cell": {"a": 5.555, "b": 5.553, "c": 8.08, "alpha": 89.12, "beta": 89.38, "gamma": 85.67}, "sites": [["Ag", "2i", 0.034, 0.5031, 0.2503], ["Ag", "2i", 0.4647, 0.0123, 0.7502], ["Cu", "1a", 0, 0, 0], ["Cu", "1b", 0, 0, 0.5], ["Cu", "1e", 0.5, 0.5, 0], ["Cu", "1h", 0.5, 0.5, 0.5], ["F", "2i", 0.0261, 0.9229, 0.7277], ["F", "2i", 0.1867, 0.2674, 0.9644], ["F", "2i", 0.2336, 0.3126, 0.5357], ["F", "2i", 0.2858, 0.7868, 0.4519], ["F", "2i", 0.2922, 0.7917, 0.044], ["F", "2i", 0.4938, 0.4202, 0.2279]], "relaxed_in": "r²SCAN", "starting_structure": "a calculated one from the Materials Project"}, "values": {"band_gap_eV": 3.78, "gap_type": "direct", "least_direct_gap_eV": 3.78, "sizes_of_the_largest_moments_within_atomic_spheres_μB": {"Cu": 0.82}}, "ground_state": {"method": "r²SCAN", "program": "dft", "energy_above_hull_meV_per_atom": 0, "band_gap_eV": 1.34, "magnetic_order": "antiferromagnetic"}, "run_times": {"this_property": ["HSE06 single point with band energies (40 atoms, 16 k-points, bands at 3 k-points, spin-polarised): 12 min on 32 vCPUs (AMD EPYC)."]}}